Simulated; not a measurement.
{"formula": "TiPO4", "space_group": "Cmcm", "property": "shifts of the vibrations at Γ with pressure", "method": {"name": "harmonic modes at Γ, from force constants by displacements in r²SCAN+U, in cells with 2% less and more volume, with the shape and atoms relaxed, in the same magnetic order", "program": "The DFT code, with our own scripts for the modes and their slopes", "known_error": "We haven't tested a magnet's slopes against measurement, but in 14 insulators without moments, half of 62 measured slopes, all under 10 cm⁻¹ per GPa, were met within 0.4."}, "notes": ["A Grüneisen parameter is −d ln ν/d ln V, and a slope is that times the frequency over the bulk modulus, both at zero pressure and 0 K.", "Polar modes are taken at their transverse frequencies.", "The magnetic order lowers the symmetry, and so splits some lines. Their means are given.", "In our tests, two codes' Grüneisen parameters differed by up to 0.15 for lines above 170 cm⁻¹, and mostly by up to 0.4 for those from 90 to 150, and none under 90 was compared.", "The remaining notes are on the crystal's structure and ground state.", "r²SCAN+U can choose the wrong magnetic order, or give one to a crystal that really has none.", "A U can give moments to a compound with one d electron that really has none, as it does the metal SrVO₃, and VO₂, whose ions really pair."], "values": {"highest_mode_slope_cm-1_per_GPa": 4.3, "highest_mode_gruneisen_parameter": 0.37, "least_gruneisen_parameter_of_modes_from_50_cm-1": -0.12, "modes": [{"frequency_cm-1": 171, "symmetry": "B3g", "allowed_in": "Raman", "gruneisen_parameter": 0.77, "slope_cm-1_per_GPa": 1.4, "kinetic_energy_and_motion": "O 69%, P 31%; shifts PO₄ groups"}, {"frequency_cm-1": 183, "symmetry": "B1u", "allowed_in": "infrared", "gruneisen_parameter": 0.15, "slope_cm-1_per_GPa": 0.3, "kinetic_energy_and_motion": "O 53%, Ti 46%"}, {"frequency_cm-1": 193, "symmetry": "B3u", "allowed_in": "infrared", "gruneisen_parameter": -0.12, "slope_cm-1_per_GPa": -0.2, "kinetic_energy_and_motion": "O 91%; turns PO₄ groups"}, {"frequency_cm-1": 210, "symmetry": "Au", "allowed_in": "neither Raman nor infrared", "gruneisen_parameter": 1.18, "slope_cm-1_per_GPa": 2.6, "kinetic_energy_and_motion": "Ti 93%"}, {"frequency_cm-1": 222, "symmetry": "B1g", "allowed_in": "Raman", "gruneisen_parameter": 0.66, "slope_cm-1_per_GPa": 1.5, "kinetic_energy_and_motion": "O 100%; turns PO₄ groups"}, {"frequency_cm-1": 239, "symmetry": "B1u", "allowed_in": "infrared", "gruneisen_parameter": 1.95, "slope_cm-1_per_GPa": 4.9, "kinetic_energy_and_motion": "Ti 75%"}, {"frequency_cm-1": 243, "symmetry": "Au", "allowed_in": "neither Raman nor infrared", "gruneisen_parameter": 1.05, "slope_cm-1_per_GPa": 2.7, "kinetic_energy_and_motion": "O 94%; turns PO₄ groups"}, {"frequency_cm-1": 267, "symmetry": "B1g", "allowed_in": "Raman", "gruneisen_parameter": 1.79, "slope_cm-1_per_GPa": 5.0, "kinetic_energy_and_motion": "O 68%, P 32%; shifts PO₄ groups"}, {"frequency_cm-1": 293, "symmetry": "Ag", "allowed_in": "Raman", "gruneisen_parameter": 0.48, "slope_cm-1_per_GPa": 1.5, "kinetic_energy_and_motion": "O 72%, P 28%; shifts PO₄ groups"}, {"frequency_cm-1": 316, "symmetry": "B3u", "allowed_in": "infrared", "gruneisen_parameter": 1.63, "slope_cm-1_per_GPa": 5.4, "kinetic_energy_and_motion": "O 52%, Ti 48%; stretches Ti–O"}, {"frequency_cm-1": 319, "symmetry": "B2u", "allowed_in": "infrared", "gruneisen_parameter": 0.76, "slope_cm-1_per_GPa": 2.5, "kinetic_energy_and_motion": "Ti 83%, O 17%"}, {"frequency_cm-1": 334, "symmetry": "B2g", "allowed_in": "Raman", "gruneisen_parameter": 1.55, "slope_cm-1_per_GPa": 5.4, "kinetic_energy_and_motion": "O 100%; turns PO₄ groups"}, {"frequency_cm-1": 396, "symmetry": "B2u", "allowed_in": "infrared", "gruneisen_parameter": 0.04, "slope_cm-1_per_GPa": 0.1, "kinetic_energy_and_motion": "Ti 54%, O 42%"}, {"frequency_cm-1": 409, "symmetry": "B1u", "allowed_in": "infrared", "gruneisen_parameter": 1.56, "slope_cm-1_per_GPa": 6.7, "kinetic_energy_and_motion": "O 63%, Ti 37%; stretches Ti–O"}, {"frequency_cm-1": 423, "symmetry": "B3g", "allowed_in": "Raman", "gruneisen_parameter": 1.09, "slope_cm-1_per_GPa": 4.8, "kinetic_energy_and_motion": "O 90%; turns PO₄ groups"}, {"frequency_cm-1": 448, "symmetry": "Ag", "allowed_in": "Raman", "gruneisen_parameter": 0.16, "slope_cm-1_per_GPa": 0.7, "kinetic_energy_and_motion": "O 100%; bends PO₄ groups"}, {"frequency_cm-1": 449, "symmetry": "Au", "allowed_in": "neither Raman nor infrared", "gruneisen_parameter": 1.31, "slope_cm-1_per_GPa": 6.1, "kinetic_energy_and_motion": "O 99%; bends PO₄ groups"}, {"frequency_cm-1": 478, "symmetry": "B2u", "allowed_in": "infrared", "gruneisen_parameter": 0.62, "slope_cm-1_per_GPa": 3.1, "kinetic_energy_and_motion": "O 81%, Ti 19%; bends PO₄ groups"}, {"frequency_cm-1": 479, "symmetry": "B2g", "allowed_in": "Raman", "gruneisen_parameter": 0.88, "slope_cm-1_per_GPa": 4.4, "kinetic_energy_and_motion": "O 100%; bends PO₄ groups"}, {"frequency_cm-1": 536, "symmetry": "Ag", "allowed_in": "Raman", "gruneisen_parameter": 0.15, "slope_cm-1_per_GPa": 0.9, "kinetic_energy_and_motion": "O 68%, P 32%; bends PO₄ groups"}, {"frequency_cm-1": 545, "symmetry": "B2u", "allowed_in": "infrared", "gruneisen_parameter": 0.23, "slope_cm-1_per_GPa": 1.3, "kinetic_energy_and_motion": "O 58%, P 34%; bends PO₄ groups"}, {"frequency_cm-1": 552, "symmetry": "B3u", "allowed_in": "infrared", "gruneisen_parameter": 0.5, "slope_cm-1_per_GPa": 2.9, "kinetic_energy_and_motion": "O 54%, P 37%; bends PO₄ groups"}, {"frequency_cm-1": 554, "symmetry": "B1g", "allowed_in": "Raman", "gruneisen_parameter": 0.24, "slope_cm-1_per_GPa": 1.4, "kinetic_energy_and_motion": "O 71%, P 29%; bends PO₄ groups"}, {"frequency_cm-1": 657, "symmetry": "B1u", "allowed_in": "infrared", "gruneisen_parameter": 0.32, "slope_cm-1_per_GPa": 2.2, "kinetic_energy_and_motion": "O 69%, P 23%; bends PO₄ groups"}, {"frequency_cm-1": 661, "symmetry": "B3g", "allowed_in": "Raman", "gruneisen_parameter": 0.38, "slope_cm-1_per_GPa": 2.6, "kinetic_energy_and_motion": "O 82%, P 18%; bends PO₄ groups"}, {"frequency_cm-1": 939, "symmetry": "B3u", "allowed_in": "infrared", "gruneisen_parameter": 0.43, "slope_cm-1_per_GPa": 4.2, "kinetic_energy_and_motion": "O 59%, P 41%; stretches P–O antisymmetrically"}, {"frequency_cm-1": 945, "symmetry": "B2u", "allowed_in": "infrared", "gruneisen_parameter": 0.41, "slope_cm-1_per_GPa": 4.1, "kinetic_energy_and_motion": "O 80%, P 19%; stretches P–O"}, {"frequency_cm-1": 950, "symmetry": "B1g", "allowed_in": "Raman", "gruneisen_parameter": 0.47, "slope_cm-1_per_GPa": 4.6, "kinetic_energy_and_motion": "O 62%, P 38%; stretches P–O antisymmetrically"}, {"frequency_cm-1": 954, "symmetry": "Ag", "allowed_in": "Raman", "gruneisen_parameter": 0.45, "slope_cm-1_per_GPa": 4.5, "kinetic_energy_and_motion": "O 79%, P 21%; stretches P–O"}, {"frequency_cm-1": 1044, "symmetry": "B2u", "allowed_in": "infrared", "gruneisen_parameter": 0.22, "slope_cm-1_per_GPa": 2.4, "kinetic_energy_and_motion": "O 78%, P 21%; stretches P–O"}, {"frequency_cm-1": 1045, "symmetry": "Ag", "allowed_in": "Raman", "gruneisen_parameter": 0.2, "slope_cm-1_per_GPa": 2.2, "kinetic_energy_and_motion": "O 82%, P 18%; stretches P–O"}, {"frequency_cm-1": 1049, "symmetry": "B1u", "allowed_in": "infrared", "gruneisen_parameter": 0.52, "slope_cm-1_per_GPa": 5.6, "kinetic_energy_and_motion": "O 60%, P 40%; stretches P–O antisymmetrically"}, {"frequency_cm-1": 1137, "symmetry": "B3g", "allowed_in": "Raman", "gruneisen_parameter": 0.37, "slope_cm-1_per_GPa": 4.3, "kinetic_energy_and_motion": "O 59%, P 41%; stretches P–O antisymmetrically"}], "bulk_modulus_GPa": 96, "percent_change_of_axes_for_1_percent_of_volume": {"a": 0.01, "b": 0.4, "c": 0.59}}, "measured": ["The measured highest Raman-active phonon that isn't an LO mode is 1138 cm⁻¹, the highest of the Raman-active modes, at room temperature, by Raman scattering, on a single crystal (Wulferding et al., arXiv:1311.6538, 2013).", "A measured frequency includes anharmonicity, which a harmonic one leaves out, and a mode that the measurement doesn't see can lie higher.", "Measured: bulk modulus 72 GPa (single crystal, room-temperature X-ray diffraction under pressure)."], "structure": {"cell": {"a": 5.305, "b": 7.932, "c": 6.434}, "sites": [["Ti", "4a", 0, 0, 0], ["P", "4c", 0, 0.3496, 0.25], ["O", "8f", 0, 0.2423, 0.0541], ["O", "8g", 0.2411, 0.4617, 0.25]], "relaxed_in": "r²SCAN+U (U = 1.4 eV on Ti)", "starting_structure": "a measured one from the Crystallography Open Database"}, "ground_state": {"method": "r²SCAN+U", "program": "dft", "energy_above_hull_meV_per_atom": 0, "magnetic_order": "antiferromagnetic"}, "notes_on_the_results": {"notes": ["A separate calculation of its harmonic spectrum, by frozen waves, found no imaginary mode at its own wavevectors."]}, "run_times": {"this_property": ["r²SCAN+U relaxation in a fixed cell, 7 runs (24 atoms, 144 k-points, spin-polarised): from 18 s (2 steps) to 44 s (5 steps) on 16 vCPUs (AMD EPYC), summing to 4.0 min.", "r²SCAN+U finite-difference Γ-point phonons with their ground state, 3 runs (24 atoms, 60 k-points, spin-polarised): 3.9 to 5.2 min each on 16 vCPUs (AMD EPYC), summing to 14 min.", "Together these used 4.8 vCPU-hours."]}}